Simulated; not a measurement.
{"formula": "CePuO5", "space_group": "C2/c", "property": "magnetic ground state among collinear orders", "method": {"name": "r²SCAN+U (U = 1 eV on Ce and 1 eV on Pu)", "program": "dft", "known_error": "Our tests don't give its error for the magnetic order of a compound of Np or Pu, and it can choose the wrong order, or give one to a crystal that really has none."}, "notes": ["The moments are spins alone, and a site's is that within a sphere whose radius is about 0.4 of its atom's shortest bond.", "A label such as O1 counts that element's sites, in the structure's order.", "The values with spin–orbit coupling rest on a further run, with no atom moved and the spins started along c. All the others leave it out. A small change in an actinide's spin doesn't show that the coupling matters little.", "The moments on plutonium are the spins alone, without the orbital moment, which opposes the spin and is usually as large or larger. The real moments on plutonium, and their order, may be quite different, or they may vanish.", "In our tests on UO₂, CeO₂ and CeF₃, the gap in r²SCAN+U was about 1 to 3 eV too narrow (against the measured gaps in Chen and Kaltsoyannis, J. Phys. Chem. C 126, 11426, 2022; Lukens et al., Chemical Science, 2023; and Itoh et al., Journal of Luminescence, 2009).", "With spin–orbit coupling a gap in r²SCAN+U is usually too narrow, so it needn't be nearer the real one than the gap without."], "caution": "Some of these results are doubtful; see the notes after them.", "values": {"magnetic_order": "ferromagnetic", "kind_of_order_is_decided_in_this_method": false, "net_moment_μB_per_formula_unit": 2.0, "magnetisation_T": 0.21, "site_moments_μB": {"Pu": 1.81, "O1": -0.05, "O2": -0.03, "O3": -0.11}, "with_spin_orbit": {"sizes_of_spin_moments_μB": {"Pu": 1.64}, "net_spin_moment_μB_per_formula_unit": 1.86}, "without_it_on_the_same_k_points": {"sizes_of_spin_moments_μB": {"Pu": 1.81}, "net_spin_moment_μB_per_formula_unit": 2.0}, "list_of_orders": [{"order": "spins opposed in none of the Pu–Pu pairs at 3.93 Å, half at 5.71 Å and half at 5.78 Å", "energy_meV_per_magnetic_atom": -0.1}, {"order": "parallel spins", "energy_meV_per_magnetic_atom": 0}, {"order": "spins opposed in none of the Pu–Pu pairs at 3.93 Å, all at 5.71 Å and all at 5.78 Å", "energy_meV_per_magnetic_atom": 0.4}, {"order": "spins opposed in half of the Pu–Pu pairs at 3.93 Å, half at 5.71 Å and none at 5.78 Å", "energy_meV_per_magnetic_atom": 2.0}, {"order": "spins opposed in all of the Pu–Pu pairs at 3.93 Å, all at 5.71 Å and none at 5.78 Å", "energy_meV_per_magnetic_atom": 4.5}]}, "structure": {"cell": {"a": 9.371, "b": 6.771, "c": 7.868, "beta": 116.13}, "sites": [["Ce", "4e", 0, 0.4685, 0.25], ["Pu", "4a", 0, 0, 0], ["O", "4e", 0, 0.1329, 0.25], ["O", "8f", 0.0155, 0.3142, 0.9551], ["O", "8f", 0.2191, 0.02, 0.6153]], "relaxed_in": "r²SCAN+U (U = 1 eV on Ce and 1 eV on Pu)", "starting_structure": "a calculated one from the Alexandria database"}, "ground_state": {"method": "r²SCAN+U", "program": "dft", "energy_above_hull_meV_per_atom": 183}, "notes_on_the_results": {"notes": ["By their coarse meshes of k-points, the list's energies can be several meV off.", "The magnetic order is undecided, since the lowest states are too close to rank with confidence. One of them has opposed spins and no net moment, and the values are for another.", "This is the lowest state found from ten collinear starts. The list's distances and energies, per Pu, are from rougher runs with fewer k-points, on the structure relaxed from parallel spins. With the full k-points, and relaxed only where that promised a gain, the best other state lies 0.5 meV per Pu higher. The gap depends on the order: in r²SCAN+U and on the same k-points, another state, with opposed spins and no net moment, has a gap that is 0.17 eV wider. The list leaves out further states, from +2.2 up.", "The electrons with a U may settle in several states, and this is the lowest that a search found in this cell."]}}